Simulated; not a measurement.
{"formula": "Ta3O7F", "space_group": "Cmmm", "property": "band gap under pressure", "method": {"name": "r²SCAN, from cells of slightly less and more volume with the shape and atoms relaxed, at 0 K", "program": "dft", "known_error": "In our tests of r²SCAN on nine mostly stiff crystals without moments, the gap's dE/d ln V was on average 1.0 eV from the measured one and its dE/dP 7 meV per GPa, though a soft crystal's error per GPa can be many times that."}, "notes": ["The slopes leave out spin–orbit coupling, which can change them.", "The remaining notes are on the crystal's structure and ground state.", "The gap in r²SCAN is typically 20 to 30% too narrow, by our tests."], "caution": "The crystal's structure or ground state is in some doubt; see the notes after the results.", "structure": {"cell": {"a": 6.443, "b": 10.71, "c": 3.843}, "sites": [["Ta", "2a", 0, 0, 0], ["Ta", "4i", 0, 0.302, 0], ["O", "2d", 0, 0, 0.5], ["O", "4j", 0, 0.3147, 0.5], ["O", "8p", 0.1913, 0.1463, 0], ["F", "2b", 0.5, 0, 0]], "relaxed_in": "r²SCAN", "starting_structure": "a calculated one from the Materials Project"}, "values": {"gap_slope_with_pressure_meV_per_GPa": 9.7, "gap_slope_with_log_volume_eV": -2.46, "least_direct_gap_slope_with_log_volume_eV": -3.28, "hydrostatic_bulk_modulus_GPa": 255}, "ground_state": {"method": "r²SCAN", "program": "dft", "energy_above_hull_meV_per_atom": 0, "band_gap_eV": 2.79, "band_gap_with_spin_orbit_eV": 2.78, "magnetic_order": "none"}, "notes_on_the_results": {"notes": ["With 2% less and more volume (steps of 0.02 in ln V), and the shape and atoms relaxed, the pressure changes by +5.32 and −4.86 GPa, which is a bulk modulus of 255 GPa. Each 1% of volume changes a by 0.38%, b by 0.35% and c by 0.27%.", "The r²SCAN gap changes by +49 meV when squeezed and by −49 meV when stretched, so dE/d ln V is −2.46 eV and dE/dP is 9.7 meV per GPa.", "The least direct gap changes by +66 meV when squeezed and by −65 meV when stretched, so its dE/d ln V is −3.28 eV and its dE/dP is 12.9 meV per GPa.", "The remaining notes are on the crystal's structure and ground state.", "Learned potentials relaxed some other structures of this formula and put them higher, and DFT didn't calculate them, so one may still be lower."]}, "run_times": {"this_property": ["r²SCAN relaxation in a fixed cell, 6 runs (11 atoms, 288 k-points): from 7 s (3 steps) to 12 s (4 steps) on 16 vCPUs (AMD EPYC), summing to 58 s.", "r²SCAN single point with band energies, 3 runs (11 atoms, 72 k-points, bands at 45 k-points): 12 s each on 4 vCPUs (AMD EPYC), summing to 36 s.", "Together these used 18 vCPU-minutes."]}}